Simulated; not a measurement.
{"material": "amorphous Zr₈₄Y₁₆ oxide", "nominal_atomic_percent": {"O": 65.75, "Y": 5.48, "Zr": 28.77}, "how_its_cells_were_made": "The learned potential PET-MAD-S 1.6 cooled 6 melts of about 101 atoms (starting temperature 3600 to 4200 K) at 80 to 830 K/ps, with its pressure corrected to DFT's, to 45% of their starting temperature, and then to 300 K in a few ps. VASP, in r²SCAN+rVV10 without spin, then relaxed each glass's atoms and volume at 0 K. Springs kept the hot anions from pairing. So fast a quench leaves more disorder than a real glass has, and the composition may really crystallise or unmix.", "cell": "Number 6 of 6. One cell's values scatter about the glass's.", "atoms_in_the_cell": {"O": 67, "Y": 6, "Zr": 29}, "structure": {"method": "A learned potential's quench, last relaxed in r²SCAN+rVV10 by our DFT code.", "cubic_cell_side_angstrom": 10.764, "positions_angstrom": {"O": [[8.35, 8.93, 4.4], [4.03, 4.69, 5.99], [4.37, 3.47, 3.46], [2.68, 1.0, 4.69], [7.47, 0.9, 4.59], [5.75, 2.82, 7.86], [8.51, 1.76, 10.01], [4.82, 5.77, 2.0], [3.57, 3.65, 0.5], [4.14, 0.17, 7.25], [1.72, 9.68, 6.42], [0.54, 6.04, 8.98], [0.7, 8.19, 3.77], [1.52, 4.53, 5.53], [6.34, 9.67, 1.13], [2.84, 1.03, 1.44], [7.05, 3.98, 4.57], [0.49, 1.05, 9.72], [5.19, 2.26, 5.43], [2.04, 6.56, 6.98], [5.65, 5.81, 7.61], [0.08, 1.18, 7.13], [7.81, 4.83, 7.05], [2.51, 6.4, 2.89], [10.43, 3.93, 7.28], [5.99, 2.18, 10.62], [8.75, 7.15, 9.74], [3.75, 7.58, 8.54], [5.55, 6.43, 4.71], [8.77, 4.47, 9.56], [8.13, 6.09, 1.5], [9.75, 2.89, 4.43], [10.64, 5.41, 3.65], [5.22, 8.53, 6.66], [2.16, 7.3, 10.58], [7.94, 0.86, 1.68], [5.4, 0.63, 2.75], [3.26, 7.63, 4.97], [2.51, 9.74, 9.0], [10.75, 6.95, 1.21], [3.37, 4.81, 8.88], [8.46, 9.73, 10.2], [10.45, 7.07, 5.75], [6.77, 3.65, 2.07], [8.96, 10.08, 6.59], [10.7, 0.05, 4.41], [10.64, 8.74, 8.05], [2.4, 2.61, 7.11], [7.74, 7.57, 7.26], [0.64, 3.58, 9.57], [9.45, 3.82, 1.17], [0.33, 1.69, 1.77], [6.14, 4.77, 10.07], [1.21, 4.35, 1.19], [4.79, 10.59, 10.24], [6.13, 7.6, 9.91], [8.79, 9.08, 1.87], [3.94, 8.26, 1.26], [3.02, 1.82, 9.45], [8.34, 2.02, 7.08], [8.07, 6.33, 4.42], [6.49, 7.61, 2.51], [3.01, 9.61, 3.08], [6.68, 10.3, 8.47], [1.88, 3.1, 3.35], [0.86, 9.84, 1.53], [5.62, 9.18, 4.21]], "Y": [[3.67, 9.87, 5.3], [9.38, 4.84, 5.58], [6.4, 0.97, 6.79], [4.33, 6.41, 10.4], [9.86, 0.14, 0.72], [9.52, 7.36, 3.12]], "Zr": [[3.01, 2.99, 5.17], [4.46, 7.56, 3.17], [1.57, 4.55, 7.72], [7.57, 7.93, 0.61], [7.29, 10.1, 2.99], [9.41, 1.24, 5.53], [4.54, 3.2, 9.44], [7.61, 3.46, 0.22], [3.14, 4.46, 2.23], [7.4, 5.91, 8.71], [6.12, 2.35, 3.55], [10.68, 3.59, 2.74], [6.84, 0.35, 10.46], [1.43, 6.48, 4.83], [4.63, 9.45, 8.57], [4.26, 10.35, 1.44], [10.68, 9.14, 5.78], [1.65, 8.03, 1.67], [1.62, 7.81, 8.69], [6.94, 7.86, 5.37], [6.76, 5.51, 2.98], [8.66, 8.97, 8.33], [5.99, 4.16, 6.33], [1.58, 0.5, 3.04], [1.71, 2.38, 0.16], [4.13, 6.68, 6.67], [10.41, 5.38, 10.65], [9.88, 2.43, 8.55], [1.95, 0.68, 7.97]]}}, "density": {"method": "The volume that VASP's r²SCAN+rVV10 gave after the learned potential's quench.", "known_error": "It was 4% from the measured density (root mean square) in 45 oxide glasses and dense films.", "g_per_cm3": 5.66}, "thermal_conductivity": {"method": "Calculated by the harmonic theory of Allen and Feldman, in r²SCAN+rVV10 without spin, by our plane-wave PAW DFT code. That relaxed the cell's atoms again at its volume, to 0.003 eV/Å, and found its force constants by perturbation theory, at 500 eV and Γ. They were interpolated to 4×4×4 wavevectors, with the long-ranged forces of the Born charges. A mode's diffusivity sums its couplings to the others by the heat flux, and we gave that sum's delta function a Gaussian's standard deviation of 1.1 meV, which is four spacings of the lower half of the modes. The modes have Bose–Einstein statistics, and the structure is frozen at every temperature. Anharmonicity, the long free paths of sound waves, any electrons' heat and a film's interfaces are left out.", "known_error": "It usually reads low, and it failed its check on films. For about 55 bulk oxide glasses at room temperature, it gave a median 0.8 of the measured value, and 0.65 to 1.1 for eight in ten. About a quarter of those were measured as diffusivities, which we multiplied by our own heat capacities. For 19 oxide and nitride films the median was 0.8 too, but that range was 0.5 to 1.6, and it predicted the changes between one laboratory's films no better than assuming none. In–Zn and In–Ga–Zn oxides read 0.45 to 0.75, and no oxide of Hf or Zr could be checked. Other temperatures are nearly unchecked, and the cold values can be much lower still, as Si₃N₄'s was at 100 K.", "at_300_k_w_per_m_k": 1.1, "along_x_y_and_z_at_300_k_w_per_m_k": [1.07, 1.05, 1.17], "by_temperature_w_per_m_k": {"100 K": 0.519, "150 K": 0.751, "200 K": 0.912, "250 K": 1.02, "300 K": 1.1, "400 K": 1.19, "500 K": 1.23, "600 K": 1.26}}, "dielectric_response": {"method": "Perturbation theory in r²SCAN+rVV10 by our DFT code, on a shifted 2×2×2 mesh, with the ions' part from the harmonic modes at Γ. One soft mode can dominate that part in a cell.", "known_error": "These weren't themselves checked against measurements. In 356 oxide cells both constants were a median 2% above those of a method in VASP, whose static constant erred by about 25% against measured oxides. That one was 1.6 to 1.8 times too high for five of nine films with much La or Zr, and only 0.4 to 0.6 of the four highest measured constants, those of Nb₂O₅, SrTa₂O₆, LaLuO₃ and a bismuth borate.", "electronic_dielectric_constant": 4.75, "static_dielectric_constant": 24.3, "mean_born_charges_e": {"O": -2.59, "Y": 4.03, "Zr": 5.14}}, "notes_on_the_results": {"remarks": ["2 of the 6 melts showed Bragg peaks at first, and ended amorphous only when cooled again, faster."]}, "run_times": ["r²SCAN+rVV10 relaxation, perturbation theory with a field and Allen–Feldman sums in our DFT code (102 atoms): 567 s on 16 vCPUs (AMD EPYC)."]}